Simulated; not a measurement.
{"formula": "Y2Rh3PdGe4", "space_group": "P-4m2", "property": "electric field gradients and quadrupole couplings", "method": {"name": "r²SCAN", "program": "our DFT code", "known_error": "In our tests on 74 crystals, 83 quadrupole couplings of various elements lay typically 10% from the measured ones, and within 25% four times in five, though small ones can be far off."}, "notes": ["The gradients are for atoms at rest. Vzz is the tensor's principal value of largest size. A coupling is the size of eQVzz/h, for the isotope's tabulated quadrupole moment Q (Stone, IAEA, INDC(NDS)-0833, 2021). A site's number counts its element's sites in the structure's order.", "The gradient at Pd is what is left of large parts that cancel. In our repeats of gradients over 0.3 × 10²¹ V/m² that passed our other checks, our DFT code's and VASP's sizes differed by over a quarter at 3 of 36 sites of Pd and 12 of 55 of Pt."], "caution": "Some of these results are doubtful; see the notes after them.", "values": {"sites": {"Y": {"Vzz_1e21_V_per_m2": 3.21, "asymmetry": 0.18}, "Rh1": {"Vzz_1e21_V_per_m2": -1.56, "asymmetry": 0.0}, "Rh2": {"Vzz_1e21_V_per_m2": -0.89, "asymmetry": 0.86}, "Pd": {"Vzz_1e21_V_per_m2": 2.08, "asymmetry": 0.0, "isotope": "105Pd", "quadrupole_coupling_size_MHz": 33.1, "highest_NQR_line_MHz": 9.94}, "Ge1": {"Vzz_1e21_V_per_m2": -6.02, "asymmetry": 0.0, "Vzz_axis": "along c", "isotope": "73Ge", "quadrupole_coupling_size_MHz": 28.5, "highest_NQR_line_MHz": 4.76}, "Ge2": {"Vzz_1e21_V_per_m2": -6.54, "asymmetry": 0.0, "Vzz_axis": "along c", "isotope": "73Ge", "quadrupole_coupling_size_MHz": 31.0, "highest_NQR_line_MHz": 5.16}, "Ge3": {"Vzz_1e21_V_per_m2": -5.45, "asymmetry": 0.56, "Vzz_axis": "along c (towards a neighbouring Rh)", "isotope": "73Ge", "quadrupole_coupling_size_MHz": 25.8, "highest_NQR_line_MHz": 4.19}}}, "structure": {"cell": {"a": 4.174, "c": 10.151}, "sites": [["Y", "2g", 0, 0.5, 0.2586], ["Rh", "1a", 0, 0, 0], ["Rh", "2g", 0, 0.5, 0.6273], ["Pd", "1b", 0.5, 0.5, 0], ["Ge", "1c", 0.5, 0.5, 0.5], ["Ge", "1d", 0, 0, 0.5], ["Ge", "2g", 0, 0.5, 0.8629]], "relaxed_in": "r²SCAN", "starting_structure": "a calculated one from the Alexandria database"}, "ground_state": {"method": "r²SCAN", "program": "our DFT code", "energy_above_hull_meV_per_atom": 52, "magnetic_order": "none"}, "notes_on_the_results": {"notes": ["By Löwdin's projections, Ge1's p orbital along the axis of Vzz holds 1.07 electrons, and the two across it 0.90 each on average; Ge2's p orbital along the axis of Vzz holds 1.08 electrons, and the two across it 0.90 each on average; Ge3's p orbital along the axis of Vzz holds 1.01 electrons, and the two across it 1.00 each on average. These counts move charge from anions to cations, so they compare only between sites with like neighbours, and to about 0.03 electron. In our tests an imbalance of under 0.2 electron followed the gradient poorly.", "At Y, Rh1, Rh2 and Pd, a coarser mesh of k-points may change the gradient by up to a quarter, or by 0.04 × 10²¹ V/m² where it is small.", "Where the asymmetry is near 1, Vzz's sign and axis say little."]}, "run_times": {"this_property": ["Our DFT code, r²SCAN single point with electric field gradients (10 atoms, 2,250 k-points): 31 s on 16 vCPUs (AMD EPYC).", "Our DFT code, r²SCAN single point with electric field gradients (10 atoms, 1,024 k-points): 58 s on 4 vCPUs (AMD EPYC).", "Our DFT code, r²SCAN single point (10 atoms, 486 k-points): 47 s on 4 vCPUs (AMD EPYC).", "Together these used 15 vCPU-minutes."]}}